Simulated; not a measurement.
{"material": "amorphous SiO₂/largely crystalline HfO₂ with an oxide layer of 75% Ge and 25% Pa", "family": "dipole layers between amorphous silica and largely crystalline hafnia", "design": {"dopant": "Pa", "codopant": "Ge", "share": 75}, "added_cations_1e14_per_cm2": {"Ge": 5.44, "Pa": 1.81}, "method": "Learned potentials made this structure. NEP89 quenched the two films, and PET-MAD relaxed them, and then, with every mass set to 25 u, melted the middle of the stack at 5000 K, held it at 3200 K for 4.5 ps, cooled it to 1400 K in 9 ps and then to 100 K, and relaxed it. r²SCAN at 500 eV (PAW, Γ point, dipole correction) then relaxed it for up to 12 steps, towards 0.12 eV/Å. Atoms tagged 0 stayed where the potentials put them, and those tagged 2 moved as one body. The undoped stacks' and crystalline oxides' values were calculated beforehand in the DFT code, with the same PAW files. A threshold shift is the vacuum step of a blank, which is the same stack with a layer of HfO₂, less this stack's.", "check_against_measurements": "This method missed its check: for six elements, differences between mean shifts were 0.32 V off, where 0.25 was allowed and predicting no change gives 0.44. That supports a large change's direction, and not its size. The other quantities are unchecked. No measured shift was compared for Ge. No measured shift was compared for Pa.", "limits": "There is no silicon channel, gate metal or fixed charge, and the layer was put at the interface by hand. The potentials have no explicit long-range electrostatics. PET-MAD's energies favour large dipoles more than r²SCAN's do, so it probably exaggerates differences between layers. The slab's free faces can set its gap. The melt's height is fixed by an assumed volume for each oxide, which the added thickness mostly repeats.", "note": "This is one small glass. Its step scatters from glass to glass by 0.6 to 1.2 V, depending on the layer, so only the mean of many is a prediction. A state's shares are as the DFT code divides it among the atoms, and another division would give other shares.", "zero_of_the_shifts": "The blank only adds HfO₂ to HfO₂, which should shift nothing, yet its vacuum step lies 0.26 ± 0.05 V from that of the stack with no layer, for an unknown cause. So the zero of these shifts is unsure by about that much, and those from the blank were mostly more negative than the measured ones. This layer's mean shift is negative from the blank and positive from the stack with no layer, so the calculation doesn't show which way it moves a threshold.", "threshold_shift_of_all_cells_V": {"mean": -0.126, "standard_error": 0.066, "cells": 125, "mean_from_the_stack_with_no_layer": 0.135}, "r2SCAN": {"vacuum_step_hafnia_less_silica_eV": -1.204, "slab_gap_eV": 3.162, "highest_filled_state_shares": {"Si": 0.0, "O": 0.95, "Hf": 0.04, "Ge": 0.0, "Pa": 0.01}, "lowest_empty_state_shares": {"Si": 0.0, "O": 0.15, "Hf": 0.03, "Ge": 0.0, "Pa": 0.82}, "threshold_shift_V": -0.324, "largest_force_left_eV_per_angstrom": 0.09, "dopants": {"Ge": {"effective_coordination_number": 4.11, "oxygen_bond_angstrom": 1.766, "share_of_its_oxygens_on_Si": 0.36, "share_of_its_oxygens_on_Hf": 0.55}, "Pa": {"effective_coordination_number": 4.8, "oxygen_bond_angstrom": 2.136, "share_of_its_oxygens_on_Si": 0.0, "share_of_its_oxygens_on_Hf": 0.91}}, "Si_O_Si_bridges": 41, "oxygens_on_one_Si": 13, "O_O_bonds": 0}, "structure_from_the_learned_potentials": {"cell_angstrom": [10.5, 10.5, 29.0], "elements": "Si O O O O O O O O O Si O Si O O Si Si Si O O O O Si O O O O O Si O O Si O O O Si Si O O O O O O O O Si O Si O O Si Si Si O Si Si Si Si O O Si O O Si O O O Si O O Si O O O Hf Hf Hf O O Hf Hf O O O O Hf O O O Hf O O Hf O O O Hf O O Hf Hf Hf O Hf O O O O Hf O Hf O O O Hf Hf O O O O Hf O Hf O Hf O O O O Hf O O O O O O O Hf O O O O Hf Hf O Ge O O Ge O O Pa O O Ge O O O Pa Ge O O O O Ge O O Ge O", "tags": "1011111110001011000010010010010011111100010010001011111110001100110001112112111111112222111212121212212112212222211121222121221212221121112112221111111111111111111111111", "positions_angstrom": [[6.763, 4.241, 11.264], [1.604, 3.578, 8.477], [8.945, 1.672, 9.451], [5.301, 3.843, 17.904], [6.771, 5.325, 12.518], [8.56, 9.613, 9.627], [9.312, 1.353, 12.108], [6.484, 4.852, 9.788], [3.529, 10.389, 10.636], [5.848, 6.997, 8.84], [1.526, 3.075, 6.944], [8.261, 9.441, 5.213], [9.283, 2.349, 10.864], [1.726, 1.472, 6.879], [9.518, 3.556, 14.319], [0.019, 2.406, 14.898], [8.939, 3.014, 5.859], [4.393, 4.19, 6.886], [9.164, 0.213, 7.336], [5.529, 4.785, 5.828], [3.209, 8.198, 9.228], [5.599, 0.946, 6.042], [9.341, 0.075, 5.718], [9.902, 5.602, 12.639], [7.541, 5.536, 7.397], [2.897, 3.779, 6.281], [3.756, 1.113, 12.997], [0.413, 10.182, 5.457], [8.28, 0.438, 8.657], [1.615, 6.919, 12.63], [4.138, 5.215, 8.119], [7.196, 8.347, 5.845], [1.008, 5.488, 10.474], [6.073, 7.302, 14.797], [7.562, 8.321, 11.678], [8.702, 8.233, 10.49], [1.94, 7.989, 8.249], [5.424, 3.3, 11.407], [1.435, 9.415, 7.697], [3.192, 10.084, 5.808], [8.231, 4.339, 5.156], [0.195, 3.07, 10.677], [5.116, 2.912, 7.582], [6.744, 0.899, 8.371], [8.4, 6.936, 9.567], [7.1, 5.345, 5.838], [7.702, 2.66, 6.883], [7.386, 6.855, 8.341], [1.308, 6.674, 7.846], [7.171, 6.848, 5.157], [1.376, 3.943, 10.048], [5.104, 5.66, 9.367], [3.666, 10.146, 12.249], [8.129, 3.437, 11.267], [4.236, 9.469, 9.486], [9.819, 5.158, 14.193], [6.293, 9.348, 11.576], [1.708, 10.411, 6.44], [7.702, 8.119, 7.375], [9.097, 1.572, 5.067], [4.02, 4.132, 11.552], [3.694, 6.294, 16.49], [4.488, 10.1, 8.037], [6.295, 1.896, 7.18], [10.17, 7.788, 11.065], [2.343, 9.479, 12.832], [5.653, 8.899, 5.863], [4.717, 10.113, 6.428], [10.487, 3.394, 6.37], [2.726, 3.493, 10.859], [0.406, 6.434, 11.647], [4.241, 5.575, 10.76], [4.646, 5.967, 23.932], [8.651, 8.952, 19.308], [7.794, 1.052, 13.35], [6.085, 9.47, 22.406], [1.816, 9.778, 16.874], [6.18, 5.918, 20.298], [0.315, 2.53, 16.461], [3.661, 2.834, 17.539], [2.028, 0.586, 19.749], [6.897, 6.427, 17.602], [1.011, 2.406, 20.132], [6.192, 2.566, 20.307], [2.205, 5.969, 23.881], [0.835, 2.469, 22.4], [9.897, 9.468, 23.932], [4.97, 0.72, 22.114], [5.92, 4.657, 15.157], [1.731, 6.288, 16.579], [9.644, 1.05, 14.664], [10.219, 7.719, 22.118], [6.98, 7.679, 19.446], [4.972, 7.718, 22.119], [1.89, 8.016, 15.384], [10.221, 4.22, 22.116], [10.252, 7.801, 19.235], [2.205, 2.469, 23.874], [3.949, 9.178, 16.838], [8.751, 4.217, 23.509], [6.088, 2.468, 22.411], [5.14, 4.279, 19.799], [9.897, 5.968, 23.932], [5.27, 7.429, 16.635], [9.014, 1.383, 19.729], [4.971, 4.217, 22.118], [2.246, 0.716, 21.919], [10.294, 9.422, 16.455], [0.836, 5.969, 22.406], [2.205, 9.472, 23.879], [3.499, 4.216, 23.506], [7.456, 2.471, 23.888], [7.499, 4.214, 21.925], [6.201, 9.469, 20.303], [1.822, 4.36, 19.695], [2.913, 7.604, 19.882], [7.498, 0.724, 21.925], [6.43, 8.971, 17.741], [7.498, 7.718, 21.924], [4.646, 9.468, 23.93], [3.499, 0.717, 23.504], [1.36, 2.543, 13.968], [6.085, 5.967, 22.408], [3.531, 9.693, 19.649], [3.5, 7.717, 23.508], [7.455, 9.472, 23.879], [4.733, 7.707, 18.883], [2.249, 4.22, 21.92], [2.269, 4.34, 17.642], [8.75, 7.718, 23.508], [9.899, 2.467, 23.929], [10.219, 0.718, 22.114], [2.826, 1.002, 17.816], [10.236, 6.63, 17.475], [4.646, 2.466, 23.933], [3.48, 5.622, 19.883], [5.391, 0.852, 18.309], [10.177, 2.26, 18.351], [7.456, 5.97, 23.881], [1.073, 9.244, 20.3], [3.45, 2.979, 19.584], [2.248, 7.718, 21.924], [0.836, 9.469, 22.404], [8.751, 0.718, 23.509], [4.967, 9.199, 12.544], [6.805, 5.864, 14.203], [3.902, 2.543, 15.353], [0.605, 0.341, 18.35], [5.111, 3.402, 14.27], [8.465, 5.83, 14.873], [1.799, 7.888, 18.137], [8.654, 5.153, 17.768], [7.854, 9.872, 14.462], [3.915, 4.159, 13.193], [2.74, 1.564, 14.333], [6.38, 2.297, 13.935], [10.28, 8.812, 13.695], [0.605, 5.498, 15.106], [7.187, 0.755, 19.494], [1.446, 8.286, 13.706], [1.033, 6.284, 20.205], [8.731, 6.412, 19.536], [6.8, 0.338, 11.832], [5.686, 9.143, 10.088], [4.82, 9.63, 18.352], [8.343, 3.094, 17.786], [10.402, 4.24, 18.782], [9.511, 9.742, 14.972], [2.049, 0.275, 15.215]]}, "structure_after_r2SCAN": {"cell_angstrom": [10.5, 10.5, 29.0], "elements": "Si O O O O O O O O O Si O Si O O Si Si Si O O O O Si O O O O O Si O O Si O O O Si Si O O O O O O O O Si O Si O O Si Si Si O Si Si Si Si O O Si O O Si O O O Si O O Si O O O Hf Hf Hf O O Hf Hf O O O O Hf O O O Hf O O Hf O O O Hf O O Hf Hf Hf O Hf O O O O Hf O Hf O O O Hf Hf O O O O Hf O Hf O Hf O O O O Hf O O O O O O O Hf O O O O Hf Hf O Ge O O Ge O O Pa O O Ge O O O Pa Ge O O O O Ge O O Ge O", "tags": "1011111110001011000010010010010011111100010010001011111110001100110001112112111111112222111212121212212112212222211121222121221212221121112112221111111111111111111111111", "positions_angstrom": [[6.662, 4.177, 11.236], [1.604, 3.578, 8.477], [8.964, 1.69, 9.404], [4.964, 3.913, 17.73], [6.716, 5.316, 12.43], [8.519, 9.631, 9.617], [9.389, 1.334, 12.038], [6.455, 4.796, 9.753], [3.531, 10.439, 10.567], [5.848, 6.997, 8.84], [1.526, 3.075, 6.944], [8.261, 9.441, 5.213], [9.258, 2.356, 10.827], [1.726, 1.472, 6.879], [9.472, 3.626, 14.088], [0.0, 2.512, 14.694], [8.939, 3.014, 5.859], [4.393, 4.19, 6.886], [9.164, 0.213, 7.336], [5.529, 4.785, 5.828], [3.208, 8.192, 9.218], [5.599, 0.946, 6.042], [9.341, 0.075, 5.718], [9.811, 5.714, 12.487], [7.541, 5.536, 7.397], [2.897, 3.779, 6.281], [3.731, 1.189, 12.902], [0.413, 10.182, 5.457], [8.28, 0.438, 8.657], [1.551, 7.008, 12.564], [4.138, 5.215, 8.119], [7.196, 8.347, 5.845], [1.001, 5.607, 10.371], [5.972, 7.383, 14.622], [7.548, 8.371, 11.691], [8.666, 8.271, 10.488], [1.978, 7.981, 8.193], [5.288, 3.303, 11.366], [1.435, 9.415, 7.697], [3.192, 10.084, 5.808], [8.231, 4.339, 5.156], [0.037, 3.28, 10.619], [5.116, 2.912, 7.582], [6.744, 0.899, 8.371], [8.368, 6.946, 9.592], [7.1, 5.345, 5.838], [7.702, 2.66, 6.883], [7.386, 6.855, 8.341], [1.428, 6.665, 7.697], [7.171, 6.848, 5.157], [1.309, 4.034, 10.008], [5.1, 5.661, 9.356], [3.65, 10.218, 12.177], [7.956, 3.246, 11.336], [4.236, 9.463, 9.475], [9.72, 5.236, 14.028], [6.282, 9.408, 11.574], [1.708, 10.411, 6.44], [7.702, 8.119, 7.375], [9.097, 1.572, 5.067], [3.93, 4.199, 11.534], [3.522, 6.4, 16.269], [4.488, 10.1, 8.037], [6.295, 1.896, 7.18], [10.172, 7.893, 10.979], [2.295, 9.573, 12.704], [5.653, 8.899, 5.863], [4.717, 10.113, 6.428], [10.487, 3.394, 6.37], [2.61, 3.578, 10.882], [0.378, 6.528, 11.547], [4.221, 5.619, 10.735], [4.293, 6.055, 23.765], [8.346, 9.153, 19.244], [7.77, 1.233, 13.227], [5.732, 9.558, 22.238], [1.662, 9.894, 16.722], [5.872, 5.986, 20.13], [0.489, 2.658, 16.215], [3.301, 2.987, 17.357], [1.746, 0.717, 19.585], [6.598, 6.498, 17.441], [0.674, 2.517, 19.938], [5.85, 2.606, 20.161], [1.851, 6.057, 23.713], [0.481, 2.557, 22.233], [9.543, 9.557, 23.764], [4.617, 0.808, 21.947], [5.824, 4.756, 15.093], [1.565, 6.428, 16.43], [9.558, 1.182, 14.619], [9.866, 7.807, 21.95], [6.691, 7.706, 19.29], [4.618, 7.806, 21.951], [1.735, 8.149, 15.246], [9.867, 4.308, 21.949], [9.985, 7.986, 19.019], [1.851, 2.557, 23.706], [3.746, 9.285, 16.67], [8.397, 4.306, 23.342], [5.734, 2.557, 22.243], [4.85, 4.309, 19.637], [9.543, 6.056, 23.764], [5.087, 7.536, 16.436], [8.493, 1.839, 19.111], [4.617, 4.306, 21.95], [1.893, 0.805, 21.751], [10.124, 9.48, 16.329], [0.482, 6.058, 22.238], [1.851, 9.561, 23.711], [3.145, 4.304, 23.339], [7.102, 2.56, 23.72], [7.145, 4.302, 21.758], [5.842, 9.503, 20.158], [1.5, 4.502, 19.56], [2.636, 7.692, 19.749], [7.145, 0.812, 21.758], [6.2, 9.028, 17.621], [7.144, 7.807, 21.757], [4.292, 9.556, 23.762], [3.145, 0.805, 23.336], [1.293, 2.597, 13.693], [5.731, 6.056, 22.24], [3.216, 9.772, 19.488], [3.146, 7.805, 23.34], [7.102, 9.56, 23.711], [4.454, 7.79, 18.719], [1.895, 4.308, 21.752], [1.994, 4.563, 17.517], [8.396, 7.806, 23.34], [9.545, 2.555, 23.762], [9.866, 0.806, 21.946], [2.617, 1.102, 17.679], [10.034, 6.811, 17.262], [4.292, 2.554, 23.765], [3.184, 5.722, 19.775], [5.196, 0.855, 18.224], [10.008, 2.446, 18.005], [7.102, 6.058, 23.713], [0.735, 9.375, 20.126], [3.109, 3.098, 19.41], [1.894, 7.806, 21.756], [0.482, 9.557, 22.237], [8.397, 0.806, 23.341], [4.946, 9.29, 12.53], [6.693, 5.921, 14.084], [3.753, 2.618, 15.247], [0.36, 0.508, 18.157], [5.022, 3.473, 14.238], [8.363, 5.877, 14.743], [1.583, 8.007, 17.98], [8.474, 5.358, 17.447], [7.746, 10.04, 14.325], [3.852, 4.273, 13.164], [2.644, 1.632, 14.171], [6.293, 2.388, 13.882], [10.191, 8.99, 13.532], [0.476, 5.585, 14.964], [6.94, 0.687, 19.43], [1.342, 8.426, 13.566], [0.716, 6.434, 20.011], [8.477, 6.596, 19.265], [6.79, 0.412, 11.752], [5.672, 9.125, 10.097], [4.563, 9.677, 18.227], [8.426, 3.42, 16.984], [10.123, 4.383, 18.582], [9.399, 9.863, 14.832], [1.909, 0.365, 15.049]]}, "run_times": ["melt and quench of 2 cells with the learned potential PET-MAD, 64 runs (169 atoms): 3,075 to 6,263 s each on 4 vCPUs (AMD EPYC, Intel Xeon).", "r²SCAN relaxation, 128 runs (169 atoms): 196 to 2,552 s each on 16 vCPUs (AMD EPYC, Intel Xeon).", "HSE06 single point, 4 runs (169 atoms): 433 to 587 s each on 16 vCPUs (AMD EPYC)."]}